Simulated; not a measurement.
{"formula": "Pu3BrCl7", "space_group": "P3m1", "property": "one free layer's structure and bands, and the energy to peel it off the crystal", "method": {"name": "r²SCAN+rVV10", "program": "dft", "known_error": "Layers with moments or a Hubbard U are all but untested against measurement, and in our tests of r²SCAN+rVV10 on others its exfoliation energies lay within the wide scatter of measurements for three crystals and 35% under the one measurement for a fourth, and of gapless layers only graphene has been compared, whose work function it put 0.3 eV too low."}, "notes": ["The layer is polar, so its work functions are for its lower face and then its upper one, by the heights in its structure.", "The layer's values leave out spin–orbit coupling.", "The free layer keeps the order of spins that it has within the crystal, and no other was tried.", "Without a Hubbard U, r²SCAN can turn an insulating oxide or halide with moments into a metal, so the real layer may have a gap.", "With f moments and little or no gap, the free layer can settle with other f orbitals filled than the crystal has, which isn't checked directly, and which probably made an exfoliation energy about 75% too large in one test.", "The crystal's spins or orbitals distort it. The bulk structure given here averages that out, but the layer keeps it, and its strain and contacts are counted from the distorted crystal.", "The shortest contact between the crystal's layers is Br–Cl.", "The layer was relaxed with about 14 Å of vacuum between its images, keeping its symmetry, and wasn't tested for distortions or unstable vibrations. Its cell is converged to about 0.3% by its stress, with any steps made between relaxations in fixed cells.", "The space group and the ground state are the bulk crystal's, as are the sizes of the errors in the later notes, though their warnings about the method hold for the layer too.", "The remaining notes are on the crystal's structure and ground state.", "A partly filled 5f shell has several states in r²SCAN, and a calculation can end in one that is up to 0.1 eV per atom above the lowest, with another gap and another ranking of the magnetic orders. In our tests, r²SCAN's volumes for metals with moments on plutonium ran from 6% too small to 10% too large. In our tests, r²SCAN put plutonium's dihalides, Pu₂Cl₅ and Pu₂Br₅ 50 to 150 meV per atom below mixtures of the metal and the trihalide. That is doubtful, since a study of the phase diagram of Pu and PuCl₃ found no lower chloride (Los Alamos report LADC-5728).", "The ground state's moments on plutonium are the spins alone, without the orbital moments that spin–orbit coupling brings. The real moments on plutonium, and their order, may be quite different, and in many such metals they vanish.", "Without a U, r²SCAN+rVV10 can turn an insulating oxide or halide with moments into a metal.", "r²SCAN+rVV10 can give a metal moments that are too large, or that the real one lacks, and can choose the wrong order."], "caution": "Some of these results are doubtful; see the notes after them.", "structure": {"free_layer": {"layer_group_in_its_standard_setting": "cm11", "cell": {"a": 8.368, "b": 8.523, "gamma": 119.4}, "columns": ["element", "x", "y", "height_Å", "moment_within_its_sphere_μB"], "atoms": [["Pu", 0.9679, 0.9358, -0.126, 4.95], ["Pu", 0.4649, 0.4324, -0.104, 4.97], ["Pu", 0.9674, 0.4324, -0.104, 4.97], ["Br", 0.8028, 0.6056, 1.594, -0.03], ["Cl", 0.1324, 0.2649, -1.594, -0.02], ["Cl", 0.1008, 0.7478, -1.529, -0.03], ["Cl", 0.647, 0.7478, -1.529, -0.03], ["Cl", 0.6447, 0.2893, -1.5, -0.03], ["Cl", 0.2893, 0.5786, 1.295, -0.03], ["Cl", 0.2861, 0.1166, 1.315, -0.03], ["Cl", 0.8305, 0.1166, 1.315, -0.03]], "relaxed_in": "r²SCAN+rVV10"}, "bulk_crystal": {"cell": {"a": 8.44, "c": 5.893}, "sites": [["Pu", "3d", 0.1682, 0.8318, 0], ["Br", "1a", 0, 0, 0.2831], ["Cl", "1b", "1/3", "2/3", 0.7487], ["Cl", "3d", 0.4867, 0.5133, 0.2457], ["Cl", "3d", 0.843, 0.157, 0.7678]], "relaxed_in": "r²SCAN+rVV10", "starting_structure": "a calculated one from the Alexandria database"}}, "values": {"exfoliation_energy_meV_per_Å2": 9.0, "exfoliation_energy_meV_per_atom": 51, "layer_band_gap_eV": 0.0, "layer_gap_of_one_spin_eV": 5.78, "layer_work_function_eV": [4.41, 4.45], "layer_step_in_vacuum_level_eV": 0.04, "layer_magnetic_order": "ferromagnetic", "layer_net_moment_μB_per_formula_unit": 16.0, "layer_thickness_between_outermost_nuclei_Å": 3.19, "layer_strain_when_freed_percent": {"least": -0.4, "greatest": 1.2}, "layer_spacing_in_the_crystal_Å": 5.89, "shortest_contact_between_layers_Å": 3.66}, "ground_state": {"method": "r²SCAN+rVV10", "program": "dft", "energy_above_hull_meV_per_atom": 126, "magnetic_order": "ferromagnetic", "kind_of_order_is_decided_in_this_method": false}, "notes_on_the_results": {"notes": ["The crystal's layers may have a better stacking, from which peeling would take more, but the search for it didn't settle.", "The layer's bands touch or nearly do, so in this method any gap is under 0.05 eV.", "Those are one spin's bands, and the other spin has a gap.", "The remaining notes are on the crystal's structure and ground state.", "The magnetic order is undecided, since the lowest states are too close to rank with confidence.", "A distortion to a lower symmetry strains the crystal by up to 1.0% and shifts atoms by up to 0.04 Å, which is averaged out in the structure that is given.", "The ground state's Fermi level lies less than 0.1 eV above a gap of about 0.6 eV, with 1 electron between them for every 11 atoms. DFT can miss strong correlation in the 5f bands of plutonium, so the real states at the Fermi level may be quite different."]}, "run_times": {"this_property": ["r²SCAN+rVV10 single point, with its SCF unconverged, 5 runs (22 atoms, 308 k-points, spin-polarised): 79 min to 1.7 h each on 16 vCPUs (Intel Xeon), summing to 7.4 h.", "r²SCAN+rVV10 single point, 6 runs (22 atoms, 308 k-points, spin-polarised): 56 min to 2.5 h each on 32 vCPUs (Intel Xeon), summing to 11 h.", "r²SCAN+rVV10 single point, 4 runs (spin-polarised): from 6.2 min (11 atoms, 49 k-points, cell with vacuum) to 1.8 h (22 atoms, 308 k-points) on 16 vCPUs (Intel Xeon), summing to 4.4 h.", "r²SCAN+rVV10 relaxation in a fixed cell, 6 runs (22 atoms, 28 k-points, spin-polarised, cell with vacuum): from 26 min (4 steps) to 51 min (7 steps) on 16 vCPUs (Intel Xeon), summing to 3.9 h.", "r²SCAN+rVV10 single point with band energies, 2 runs (11 atoms, 49 k-points, spin-polarised, cell with vacuum): 9.8 min (bands at 54 k-points) and 10 min (bands at 107 k-points) on 16 vCPUs (Intel Xeon).", "Together these used 599 vCPU-hours."]}}